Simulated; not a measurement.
{"material": "amorphous C₈₃N₉Si₈ at 2.609 g/cm³", "family": "covalent amorphous films", "design": {"base": "C", "second": "N", "second_percent": 9, "third": "Si", "third_percent": 8, "fourth": null, "fourth_percent": 0, "packing": 78}, "nominal_atomic_percent": {"C": 83.0, "N": 9.0, "Si": 8.0}, "method": "One cell of this glass, which learned potentials quenched from the melt and DFT then relaxed. One cell's values scatter about the glass's. Springs hindered gas molecules from forming while it was hot, and where there is Si they also hinder any O from bonding to C or H. The density is an input. So fast a quench leaves far more dangling bonds than a real film has, and the composition may really crystallise or unmix. VASP then calculated the cells in r²SCAN+rVV10 at one k-point, without spin. A cell counts as relaxed if no force is over 0.15 eV/Å. A learned potential proposes how the ions follow a strain or a field, and directions in which it slides are pinned. That can leave one cell's modulus a fifth too high. The moduli are Voigt's averages, an upper bound. Neighbours are counted within 0.4 Å of the sum of their covalent radii but not across four-membered rings, and their means are over the atoms other than hydrogen. The mean bond length averages each kind of bond's median, and leaves out bonds to hydrogen. The formation energy is from the elements' crystals and molecules, whose runs had their own cutoff and k-meshes, with no correction. The electrons' responses are plain r²SCAN's. The spectrum is of independent electrons on a finer mesh, with the empty bands raised by HSE06's shift. The index is at 633 nm, from ε∞ in a finite field, with that spectrum's dispersion. A defect's absorption can pull a cell's index below √ε∞.", "check_against_measurements": {"summary": "Against measurements on deposited films, at their measured densities, this method's mean error, and its root-mean-square error in a change, were: Young's modulus 15% high and 31% (9 cases, and 4 with no value); index 31% high and 76% (10 cases, and 7 with no value); dielectric constant κ 4% low and 23% (13 cases, and 1 with no value). Over amorphous materials of all sorts, they were 1% high and 2% for 50 bond lengths, and 1% high and 13% for 53 coordination numbers. The index did no better than predicting no change. No formation energy or thermal conductivity was compared.", "properties": {"Young's modulus": {"bar": "missed, with an error in a change of 31%, against a bar of 22% and 143% for predicting no change", "least_change_taken_as_resolved": "37%"}, "dielectric constant κ": {"bar": "missed, with an error in a change of 23%, against a bar of 15% and 40% for predicting no change", "least_change_taken_as_resolved": "27%"}, "mean bond length": {"bar": "missed, with an error in a change of 2.7% among films, against a bar of 2% and 22% for predicting no change", "least_change_taken_as_resolved": "4%"}, "mean coordination number": {"bar": "missed, with an error in a change of 13% (15% among films), against a bar of 10% and 69% for predicting no change", "least_change_taken_as_resolved": "17%"}}, "failed": {"refractive index": "an error in a change of 76%, against a bar of 3.5% and 18% for predicting no change"}}, "atoms_in_the_cell": {"C": 85, "N": 10, "Si": 8}, "density_g_per_cm3": 2.609, "youngs_modulus_gpa": 297.97, "mean_coordination": 3.146, "mean_bond_length_angstrom": 1.493, "formation_energy_ev_per_atom": 0.41, "pressure_gpa": 9.703, "bulk_modulus_gpa": 222.911, "shear_modulus_gpa": 116.649, "failures": [], "structure_from_the_learned_potential": {"cubic_cell_side_angstrom": 9.59, "positions_angstrom": {"C": [[9.203, 5.188, 8.113], [2.272, 1.196, 7.983], [6.628, 4.455, 0.35], [2.638, 2.191, 0.838], [5.961, 5.574, 0.915], [8.469, 1.945, 7.319], [2.803, 6.899, 6.464], [9.459, 1.541, 1.947], [1.5, 7.191, 2.231], [9.368, 6.302, 0.536], [0.803, 0.462, 2.09], [1.078, 1.079, 7.168], [1.895, 7.917, 6.268], [0.267, 2.141, 7.23], [2.341, 6.165, 4.36], [1.078, 7.982, 8.478], [0.931, 3.459, 7.299], [2.173, 9.316, 4.166], [5.685, 7.569, 6.22], [6.38, 2.926, 8.033], [4.546, 7.727, 1.652], [4.792, 5.805, 0.219], [1.413, 4.173, 1.479], [8.31, 6.796, 9.337], [9.49, 2.358, 3.081], [5.247, 8.077, 5.096], [0.465, 4.773, 3.894], [6.159, 0.725, 4.891], [1.531, 3.402, 8.708], [1.558, 5.134, 4.703], [0.907, 8.265, 7.163], [3.509, 8.72, 2.074], [8.684, 7.781, 3.916], [8.593, 4.497, 5.875], [6.518, 1.208, 6.2], [2.19, 2.251, 9.074], [8.796, 0.063, 5.741], [0.298, 5.295, 9.343], [6.396, 7.204, 7.226], [7.249, 6.07, 7.181], [4.062, 7.689, 4.551], [4.037, 6.862, 0.683], [6.631, 8.132, 8.326], [6.195, 8.784, 3.012], [0.231, 6.44, 1.982], [7.915, 1.039, 6.39], [3.696, 5.049, 7.757], [7.594, 5.719, 2.724], [7.367, 5.188, 6.109], [3.494, 6.524, 5.209], [8.674, 9.104, 9.435], [9.472, 4.465, 7.005], [5.746, 1.986, 7.129], [4.651, 4.831, 8.739], [8.976, 4.187, 4.476], [8.662, 6.785, 3.012], [8.123, 5.984, 8.2], [8.269, 2.88, 0.084], [5.827, 3.95, 8.85], [7.736, 2.644, 8.307], [1.156, 9.144, 1.068], [2.372, 3.207, 1.804], [7.834, 8.03, 9.105], [8.449, 4.482, 2.138], [0.597, 9.524, 6.372], [2.222, 7.113, 3.344], [8.409, 3.404, 3.295], [1.177, 4.311, 0.12], [5.984, 9.056, 4.384], [1.08, 1.935, 3.858], [3.143, 8.303, 3.556], [1.701, 9.024, 5.401], [2.861, 6.285, 7.685], [5.847, 9.115, 8.716], [2.76, 7.289, 0.316], [0.479, 8.83, 9.501], [8.565, 8.711, 4.776], [2.238, 8.204, 1.34], [2.172, 7.065, 8.721], [0.392, 4.923, 2.366], [7.852, 3.995, 0.824], [6.481, 6.36, 1.933], [1.463, 0.67, 3.338], [8.757, 1.753, 0.737], [5.79, 7.562, 2.26]], "N": [[3.637, 4.208, 6.578], [4.433, 1.815, 2.962], [2.152, 2.596, 4.613], [8.119, 0.642, 0.202], [5.055, 1.452, 0.355], [4.52, 4.315, 3.821], [3.272, 0.439, 7.751], [6.997, 3.058, 3.342], [6.516, 0.301, 2.3], [6.274, 5.06, 5.31]], "Si": [[3.884, 1.032, 1.547], [6.079, 1.653, 3.364], [4.559, 5.04, 5.386], [3.378, 3.071, 3.372], [4.789, 0.884, 8.273], [6.404, 0.444, 0.56], [2.077, 3.786, 5.871], [6.274, 4.554, 3.678]]}}, "structure_relaxed_by_dft": {"cubic_cell_side_angstrom": 9.59, "positions_angstrom": {"C": [[9.228, 5.216, 8.1], [2.288, 1.222, 7.942], [6.619, 4.438, 0.362], [2.65, 2.207, 0.796], [5.942, 5.546, 0.924], [8.466, 1.917, 7.317], [2.826, 6.898, 6.468], [9.439, 1.523, 1.954], [1.51, 7.194, 2.242], [9.374, 6.285, 0.559], [0.802, 0.47, 2.082], [1.109, 1.117, 7.113], [1.955, 7.953, 6.285], [0.264, 2.147, 7.217], [2.356, 6.173, 4.375], [1.074, 8.0, 8.461], [0.924, 3.474, 7.294], [2.189, 9.33, 4.144], [5.645, 7.645, 6.328], [6.382, 2.916, 8.027], [4.543, 7.726, 1.627], [4.764, 5.768, 0.228], [1.409, 4.157, 1.481], [8.349, 6.804, 9.354], [9.451, 2.324, 3.106], [5.258, 8.103, 5.167], [0.456, 4.785, 3.904], [6.141, 0.691, 4.904], [1.561, 3.437, 8.677], [1.542, 5.172, 4.725], [0.924, 8.301, 7.142], [3.514, 8.719, 2.057], [8.709, 7.745, 3.941], [8.588, 4.514, 5.878], [6.509, 1.166, 6.215], [2.201, 2.266, 9.039], [8.812, 0.059, 5.736], [0.302, 5.284, 9.343], [6.36, 7.203, 7.318], [7.245, 6.093, 7.192], [4.091, 7.72, 4.546], [4.022, 6.848, 0.671], [6.597, 8.09, 8.438], [6.209, 8.753, 3.018], [0.251, 6.424, 2.003], [7.904, 0.972, 6.415], [3.651, 5.019, 7.77], [7.592, 5.723, 2.688], [7.376, 5.228, 6.099], [3.518, 6.537, 5.215], [8.654, 9.102, 9.471], [9.477, 4.482, 6.997], [5.728, 2.0, 7.104], [4.631, 4.796, 8.753], [8.966, 4.184, 4.474], [8.678, 6.773, 3.009], [8.153, 6.022, 8.191], [8.302, 2.902, 0.062], [5.802, 3.93, 8.848], [7.735, 2.647, 8.298], [1.155, 9.156, 1.054], [2.382, 3.206, 1.786], [7.8, 8.021, 9.201], [8.442, 4.479, 2.132], [0.626, 9.555, 6.326], [2.253, 7.118, 3.341], [8.397, 3.389, 3.303], [1.191, 4.313, 0.11], [6.067, 9.008, 4.404], [1.056, 1.931, 3.876], [3.163, 8.32, 3.548], [1.747, 9.046, 5.396], [2.835, 6.251, 7.686], [5.826, 9.108, 8.789], [2.746, 7.282, 0.302], [0.475, 8.844, 9.493], [8.606, 8.676, 4.795], [2.232, 8.207, 1.33], [2.126, 7.028, 8.717], [0.399, 4.904, 2.366], [7.852, 4.007, 0.821], [6.477, 6.35, 1.921], [1.488, 0.694, 3.327], [8.783, 1.778, 0.701], [5.781, 7.549, 2.255]], "N": [[3.652, 4.207, 6.571], [4.407, 1.792, 2.966], [2.127, 2.622, 4.599], [8.121, 0.661, 0.194], [5.079, 1.523, 0.359], [4.509, 4.303, 3.81], [3.266, 0.404, 7.797], [6.979, 3.041, 3.343], [6.512, 0.28, 2.303], [6.283, 5.082, 5.281]], "Si": [[3.883, 1.037, 1.519], [6.045, 1.642, 3.382], [4.572, 5.049, 5.376], [3.361, 3.059, 3.365], [4.787, 0.878, 8.273], [6.405, 0.475, 0.582], [2.082, 3.797, 5.865], [6.253, 4.551, 3.661]]}}, "run_times": ["melt and quenches on learned NEPs in LAMMPS, and an anneal on PET-MAD-S 1.6, 6 runs (97 to 104 atoms): 2,959 to 5,790 s each on 4 vCPUs (AMD EPYC, Intel Xeon).", "r²SCAN+rVV10 relaxation in VASP, 5 runs (97 to 103 atoms): 357 to 554 s each on 16 vCPUs (AMD EPYC, Intel Xeon).", "a step, with no result, 3 runs: 27 to 2,433 s each on 16 vCPUs (AMD EPYC, Intel Xeon).", "r²SCAN+rVV10 elastic constants in VASP, 5 runs (97 to 103 atoms): 531 to 847 s each on 16 vCPUs (AMD EPYC, Intel Xeon).", "HSE06 levels in VASP, 3 runs (97 to 103 atoms): 60 to 75 s each on 16 vCPUs (AMD EPYC).", "r²SCAN optical spectrum in VASP, 3 runs (97 to 103 atoms): 284 to 364 s each on 16 vCPUs (AMD EPYC, Intel Xeon)."]}